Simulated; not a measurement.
{"formula": "MgS", "space_group": "Fm-3m", "property": "relaxed structure and ground state", "method": {"name": "r²SCAN", "program": "VASP 6.6.1", "in_general": "The crystal is relaxed with density functional theory in VASP, a plane-wave PAW code, using r²SCAN, a meta-GGA functional, with spin. DFT starts from a learned potential's guess (PET-MAD or PET-OMat) where that lies near the starting structure, and from the starting structure too where the guess goes far. A few collinear magnetic orders are tried wherever a moment survives, and the relaxation keeps the starting symmetry unless such an order lowers it. All this is at 0 K, for perfectly ordered crystals, without zero-point energy, spin–orbit coupling, a Hubbard U or long-range dispersion forces. VASP gives the energies, forces and stresses, and our own optimiser moves the atoms and the cell, with the stress corrected for the finite cutoff."}, "values": {"volume_Å3_per_atom": 17.53, "density_g_per_cm3": 2.67, "formation_energy_eV_per_atom": -1.682, "cohesive_energy_eV_per_atom": 4.0, "band_gap_eV": 3.45, "least_direct_gap_eV": 4.65, "magnetic_order": "none"}, "structure": {"cell": {"a": 5.196}, "sites": [["Mg", "4a", 0, 0, 0], ["S", "4b", 0.5, 0.5, 0.5]], "relaxed_in": "r²SCAN", "starting_structure": "a measured one from the Crystallography Open Database", "before_relaxation": {"space_group": "Fm-3m", "cell": {"a": 5.203}, "sites": [["Mg", "4a", 0, 0, 0], ["S", "4b", 0.5, 0.5, 0.5]]}}, "measured": ["Measured at an unlisted temperature: a = 5.203 Å (Wyckoff, Crystal Structures, volume 1, 1963; COD 9008672). The relaxed volume is 0.4% smaller."], "notes_on_the_results": {"notes": ["Relaxed MgS: space group Fm-3m, 2 atoms in the primitive cell, 17.53 Å³ per atom, 2.67 g/cm³", "Neighbours: Mg has 6 S at 2.60 Å [MgS₆ octahedron]. S has 6 Mg at 2.60 Å. The shortest Mg–Mg distance is 3.67 Å.", "Formation energy: −1.682 eV per atom, from hcp Mg (space group P6_3/mmc) and orthorhombic S₈ (space group Fddd).", "Cohesive energy: 4.00 eV per atom, from free atoms. The elements' own are Mg 1.71, S 2.93.", "Magnetism: no moments survive from a start with parallel spins.", "Band gap (r²SCAN): 3.45 eV, indirect, from Γ to X. The least direct gap is 4.65 eV, at Γ."]}, "run_times": {"this_calculation": ["VASP, r²SCAN single point, 2 runs (2 atoms): 15 s (5×5×5 k-mesh, spin-polarised, light settings) and 20 s (8×8×8 k-mesh) on 4 vCPUs (AMD EPYC).", "The learned potential PET-OMat, finite-difference Hessian to precondition DFT's relaxation (2 atoms): 9 s on 4 vCPUs (AMD EPYC).", "VASP, r²SCAN relaxation (2 atoms, 5×5×5 k-mesh, 3 steps): 42 s on 4 vCPUs (AMD EPYC).", "VASP, r²SCAN single point with band energies (2 atoms, 6×6×6 k-mesh, bands at 97 k-points): 39 s on 4 vCPUs (AMD EPYC).", "Together these used 8.3 vCPU-minutes."]}}